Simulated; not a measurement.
{"formula": "Pb2CoTeO6", "space_group": "R-3", "property": "band gap and magnetic moments under pressure", "method": {"name": "r²SCAN+U (U = 2.3 eV on Co), from cells of slightly less and more volume with the shape and atoms relaxed, at 0 K", "program": "dft", "known_error": "In our tests of r²SCAN on nine mostly stiff crystals without moments, the gap's dE/d ln V was on average 1.0 eV from the measured one and its dE/dP 7 meV per GPa, though a soft crystal's error per GPa can be many times that, and those tests say nothing of a magnet's slopes."}, "notes": ["The slopes leave out spin–orbit coupling, which can change them.", "The remaining notes are on the crystal's structure and ground state.", "In our tests on oxides, the gap in r²SCAN with a U missed measured ones by 0.5 eV on average, and was about as often too wide as too narrow.", "r²SCAN+U can choose the wrong magnetic order, or give one to a crystal that really has none."], "caution": "The crystal's structure or ground state is in some doubt; see the notes after the results.", "values": {"gap_slope_with_pressure_meV_per_GPa": null, "gap_slope_with_log_volume_eV": null, "least_direct_gap_slope_with_log_volume_eV": null, "log_moment_slope_with_log_volume": null, "hydrostatic_bulk_modulus_GPa": null}, "structure": {"cell": {"a": 5.706, "c": 13.754}, "sites": [["Pb", "6c", 0, 0, 0.2529], ["Co", "3a", 0, 0, 0], ["Te", "3b", 0, 0, 0.5], ["O", "18f", 0.0192, 0.4615, 0.2481]], "relaxed_in": "r²SCAN+U (U = 2.3 eV on Co)", "starting_structure": "a calculated one from the Materials Project"}, "ground_state": {"method": "r²SCAN+U", "program": "dft", "energy_above_hull_meV_per_atom": 28, "band_gap_eV": 2.57, "band_gap_with_spin_orbit_eV": 2.56, "magnetic_order": "antiferromagnetic"}, "notes_on_the_results": {"notes": ["Under pressure the cell has a strain that costs next to nothing, so no slope is given.", "The remaining notes are on the crystal's structure and ground state.", "In its magnetic order, a distortion shifts atoms by up to 0.01 Å, which is averaged out in the structure that is given."]}, "run_times": {"this_property": ["r²SCAN+U relaxation in a fixed cell, 7 runs (20 atoms, 150 k-points, spin-polarised): from 50 s (2 steps) to 2.0 min (5 steps) on 16 vCPUs (AMD EPYC), summing to 11 min."]}}